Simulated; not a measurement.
{"formula": "Hf2Ir6B", "space_group": "Fm-3m", "property": "plasma frequency and Fermi velocity", "method": {"name": "r²SCAN", "program": "The DFT code and BoltzTraP2 26.3.1", "known_error": "In our tests on 28 metals, its plasma frequencies missed the measured ones by 13% in the median and were mostly too high, most of all in the magnets Fe and FeSn, at 1.7 and 2.6 times the measured."}, "notes": ["BoltzTraP2 interpolated the bands from 72 irreducible k-points. The sums over the Fermi surface are at 300 K, without spin–orbit coupling. The plasma frequency is Drude's, unscreened. All electrons are taken to have one mean free path λ, which isn't calculated. Correlations that make electrons heavier are left out."], "values": {"plasma_frequency_eV": 4.33, "rms_fermi_velocity_1e5_m_per_s": 5.64, "resistivity_times_mean_free_path_1e-16_ohm_m2": 15.0}, "structure": {"cell": {"a": 8.047}, "sites": [["Hf", "8c", 0.25, 0.25, 0.25], ["Ir", "24e", 0.2576, 0, 0], ["B", "4a", 0, 0, 0]], "relaxed_in": "r²SCAN", "starting_structure": "a calculated one from the Open Quantum Materials Database"}, "ground_state": {"method": "r²SCAN", "program": "dft", "energy_above_hull_meV_per_atom": 0, "magnetic_order": "none"}, "notes_on_the_results": {"notes": ["On their own k-mesh, these sums have 0.33 states per eV and atom at the Fermi level."]}, "run_times": {"this_property": ["r²SCAN single point with band energies, 2 runs (9 atoms, 7×7×7 k-mesh): 9 s (bands at 29 k-points) and 12 s (bands at 72 k-points) on 4 vCPUs (AMD EPYC).", "r²SCAN single point with band energies (9 atoms, 7×7×7 k-mesh, bands at 320 k-points): 18 s on 16 vCPUs (AMD EPYC).", "BoltzTraP2, band interpolation and Boltzmann transport, 2 runs (9 atoms, 9 bands): 9 s (72 irreducible k-points) and 10 s (29 irreducible k-points) on 4 vCPUs (AMD EPYC).", "Together these used 7.5 vCPU-minutes."]}}